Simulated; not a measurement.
{"formula": "LaSbS2Br2", "space_group": "P2_1/c", "property": "point defect", "of": {"defect": "Te on Sb's site", "site": ["Sb", "4e", 0.2328, 0.0464, 0.9569]}, "method": {"name": "r²SCAN+rVV10 supercell at one k-point, searched from several starting structures in PBEsol, corrected for its size, and set against HSE06's band edges", "program": "VASP 6.6.1, with our DFT code for the band edges and the permittivity, and pydefect 0.10.1 for the correction"}, "notes": ["Charges from +1 to −1 were calculated, in a supercell of 96 atoms whose images lie 12.7 Å apart. There, at one mean-value k-point, away from Γ, VASP relaxed 13 defect structures with PBEsol, and then, with r²SCAN+rVV10, the best at each charge that the defect held. A relaxation stops, often at its first step in the second functional, once it is predicted to gain under 4 meV more in the first or 8 meV in the second, and that gain is counted. One that runs out of steps may have up to 50 meV left. The size correction (after Kumagai and Oba) uses a static permittivity of 9.7 to 13.4 by axis. Of two sites it is on the one that is lowest at a charge of +1, by 0.09 eV in PBEsol. Its other charges were started only there, and on another site its levels may differ.", "The remaining notes are on the crystal's structure and ground state.", "The gap in r²SCAN+rVV10 is typically 20 to 30% too narrow, by our tests."], "caution": "Some of these results are doubtful; see the notes after them.", "structure": {"cell": {"a": 8.796, "b": 9.226, "c": 17.235, "beta": 104.43}, "sites": [["La", "4e", 0.1125, 0.1307, 0.2354], ["La", "4e", 0.3775, 0.6239, 0.256], ["Sb", "4e", 0.2277, 0.6584, 0.9462], ["Sb", "4e", 0.2328, 0.0464, 0.9569], ["S", "4e", 0.0287, 0.6498, 0.4492], ["S", "4e", 0.1613, 0.6699, 0.8017], ["S", "4e", 0.1644, 0.0703, 0.8121], ["S", "4e", 0.4262, 0.6481, 0.4483], ["Br", "4e", 0.0532, 0.617, 0.1261], ["Br", "4e", 0.3375, 0.5668, 0.6573], ["Br", "4e", 0.3419, 0.1801, 0.6647], ["Br", "4e", 0.4223, 0.1208, 0.3685]], "relaxed_in": "r²SCAN+rVV10", "starting_structure": "a measured one from the Crystallography Open Database"}, "values": {"host_band_gap_eV": 2.99, "stable_charges": [1, 0, -1], "transition_levels": [{"charges": "+1/0", "above_valence_band_eV": 1.53, "below_conduction_band_eV": 1.46}, {"charges": "0/-1", "above_valence_band_eV": 1.75, "below_conduction_band_eV": 1.24}], "formation_energy_with_fermi_level_at_valence_band_top_eV": {"+1": -0.44, "0": 1.09, "-1": 2.84}, "formation_energy_with_fermi_level_in_mid_gap_eV": 1.05, "growth_for_these_energies": {"favours_the_defect": "most", "chemical_potentials_from_elements_at_0_K_eV": {"Te": 0.0, "Sb": -0.45}, "in_equilibrium_with": ["Br₂ gas at 1000 K and 1 bar", "elemental Te", "solid LaS₂ from the Materials Project"]}, "unpaired_electrons": {"+1": 0, "0": 1, "-1": 0}, "capture_of_a_carrier": {"charge_before": 0, "captures": "hole", "zero_phonon_line_eV": 1.53, "relaxation_energy_eV": 0.83, "mean_phonon_energy_meV": 17, "huang_rhys_factor": 49.3, "classical_barrier_to_nonradiative_capture_eV": 0.15, "emission_peak_if_radiative_eV": 0.7, "emission_width_at_300_K_eV": 0.5}}, "ground_state": {"method": "r²SCAN+rVV10", "program": "our DFT code", "energy_above_hull_meV_per_atom": 0, "magnetic_order": "none"}, "notes_on_the_results": {"notes": ["Aligned by the mean electrostatic potential, HSE06's valence-band top lies 0.31 eV below r²SCAN+rVV10's, and its conduction-band bottom 0.23 eV above r²SCAN+rVV10's, whose gap is 2.46 eV with the supercell's settings. These values leave out spin–orbit coupling, which narrows the ground state's gap by 0.07 eV. Unless it is said below, a deep level stays put while those edges move, so its depth changes by that edge's shift.", "At a charge of +1, it has 3 S at 2.37 to 2.45 Å, where Sb had 3 S at 2.43 to 2.53 Å. At a charge of 0, with one unpaired electron and 53% of the atoms' spin on one Te, it has 2 S at 2.36 Å, where Sb had 3 S at 2.43 to 2.53 Å (of which 1 S is now 2.95 Å away), and lies 0.3 Å off the site. At a charge of −1, it has 2 S at 2.37 to 2.42 Å, where Sb had 3 S at 2.43 to 2.53 Å (of which 1 S is now 3.50 Å away), and lies 0.9 Å off the site.", "At a charge of 0 the defect can capture a hole from the valence-band top, which frees 1.53 eV. The atoms then move, by 8.2 amu^½ Å in mass-weighted distance, and give 0.83 eV to phonons, so the emission peaks at 0.70 eV. Of that relaxation, 0.12 eV is the correction for the cell's size, mostly for the ions' polarisation beyond it. The motion and its forces are only those within the cell. By the forces that set off that motion, the phonons' mean energy is 17 meV, and so the Huang–Rhys factor is 49. That makes the band 0.28 eV wide at half its height in the cold, and 0.50 eV at 300 K. The two states' parabolas cross 0.15 eV up, which is the classical barrier to capture without light. Any error in HSE06's gap passes into these energies. Stiff modes rule the phonons' mean energy, so the Huang–Rhys factor is a lower bound. The hole is taken from its band's edge, though by this method it first traps itself in this crystal, by perhaps 0.19 eV, which would lower the zero-phonon line by as much. In our tests in GaN, this method's emission peaks were 0.15 to 0.9 eV too low.", "Br₂ is taken as no richer than at 1000 K and 1 bar, and all else is at 0 K. With the Fermi level less than 0.44 eV above the valence-band top, or less than 0.15 eV below the conduction-band bottom, its energy is below zero, so it would form until it had pushed the Fermi level back.", "The charge 0 is stable by only 0.11 eV, which is within this method's error, so it may not be stable at all. Only the nearest neighbours are listed, so longer bonds may be left out. HSE06 often makes so wide a gap too narrow, by a few tenths of an eV or, in the widest, by over 2 eV, so levels may lie further from one edge or both than is given, and one just inside the true gap may be missed. The edges' error also passes into the formation energies of charged states, and of those with a shallow or localised carrier."], "on_the_method": {"known_error": "Twenty donors' levels were 0.15 eV from measured ones on average, but the seven deeper than 0.1 eV were 0.4 off and the worst 1.4; formation energies were 0.5 eV off for Schottky and Frenkel pairs, nearly all in halides, and a like calculation of neutral oxygen vacancies was 0.8 eV off."}}, "run_times": {"this_property": ["Our DFT code, r²SCAN single point, 2 runs (48 atoms): 24 s (36 k-points) and 37 s (12 k-points) on 16 vCPUs.", "Our DFT code, r²SCAN single point with band energies, 2 runs (48 atoms, 12 k-points): 36 s (bands at 38 k-points) and 37 s (bands at 37 k-points) on 16 vCPUs (AMD EPYC).", "Our DFT code, HSE06 single point with band energies (48 atoms, 4 k-points, bands at 3 k-points): 15 min on 32 vCPUs (Intel Xeon).", "Our DFT code, r²SCAN single point with band energies (48 atoms, 16 k-points, bands at 4 k-points): 39 s on 16 vCPUs (Intel Xeon).", "Our DFT code, r²SCAN DFPT Γ-point phonons, permittivity and Born charges with their ground state (48 atoms, 12 k-points, further k-points of its own for the field's response): 15 min on 16 vCPUs (Intel Xeon).", "pydefect, finite-size charge corrections, 14 runs: 2 to 3 s each on 4 vCPUs, summing to 32 s.", "Its runs, timed or not, include those on the perfect crystal, and any on an element, but not those behind its hull of competing phases."]}}